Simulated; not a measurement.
{"formula": "CaC6", "space_group": "R-3m", "property": "Seebeck coefficient against doping and temperature", "of": {"carriers": "electrons"}, "method": {"name": "Boltzmann equation at a constant relaxation time, on HSE06's bands with spin–orbit coupling, as our own script fitted them to its levels and r²SCAN's", "program": "The DFT code and BoltzTraP2 26.3.1", "known_error": "In our tests on five undoped semimetals at 300 K, it had the wrong sign in two, and missed the measured coefficients by 8 to 79 μV/K, while it gave another, Fe₂VAl, a false gap of about 1 eV. In later tests with the DFT code on ScAs and WSi₂, whose bands overlap by over 1 eV, it had the right signs, and missed their small coefficients by up to 7 μV/K. Our only test on a doped crystal whose bands overlap by over 0.1 eV in r²SCAN was Cu₃SbSe₄, which is really a semiconductor, and there it missed measured coefficients by up to 370 μV/K."}, "notes": ["Each mass is that of one parabolic band with as many electrons and the same conductivity or Seebeck coefficient. Those are of the electrons alone, and count the undoped crystal's own among them.", "The values without an axis are for grains of all orientations side by side.", "While one sign of carrier conducts, the coefficient depends on how the relaxation time changes with energy, and not on its length. The second set of values has scattering in proportion to the density of states, which in doped crystals missed measurements by more, nearly always falling short, and sometimes had the wrong sign. Among undoped semimetals it had the measured sign in CoSi, NbP, NbAs, TaAs and ScAs, but on r²SCAN's bands not in Fe₂VAl.", "Doping only moves the Fermi level in the static crystal's bands, which is crude at 10²¹ per cm³. Phonon drag and polarons are left out, and whether the crystal can be so doped or so heated isn't calculated."], "caution": "Some of these results are doubtful; see the notes after them.", "values": {"net_doping_per_cm3": [1e+18, 1e+19, 1e+20, 1e+21], "seebeck_coefficient_microvolt_per_K": {"300 K": [-2, -2, -2, -1], "600 K": [-3, -3, -3, -3], "900 K": [-5, -5, -5, -4]}, "seebeck_coefficient_with_scattering_by_density_of_states_microvolt_per_K": {"300 K": [-2, -2, -2, -4], "600 K": [-5, -5, -5, -6], "900 K": [-7, -7, -7, -8]}, "seebeck_coefficient_by_axis_microvolt_per_K": {"a": {"300 K": [-2, -2, -2, -2], "600 K": [-4, -4, -4, -3], "900 K": [-6, -6, -6, -5]}, "c": {"300 K": [2, 2, 2, 2], "600 K": [2, 2, 2, 2], "900 K": [2, 2, 2, 2]}}, "conductivity_over_relaxation_time_1e18_per_ohm_m_s": {"300 K": [830, 830, 830, 840], "600 K": [830, 830, 830, 840], "900 K": [820, 820, 830, 840]}, "conductivity_over_relaxation_time_by_axis_1e18_per_ohm_m_s": {"a": {"300 K": [1100, 1100, 1100, 1100], "600 K": [1100, 1100, 1100, 1100], "900 K": [1100, 1100, 1100, 1100]}, "c": {"300 K": [250, 250, 250, 250], "600 K": [250, 250, 250, 250], "900 K": [250, 250, 250, 250]}}, "undoped_seebeck_coefficient_microvolt_per_K": {"300 K": -2, "600 K": -3, "900 K": -5}, "undoped_seebeck_coefficient_with_scattering_by_density_of_states_microvolt_per_K": {"300 K": -2, "600 K": -5, "900 K": -7}, "undoped_seebeck_coefficient_by_axis_microvolt_per_K": {"a": {"300 K": -2, "600 K": -4, "900 K": -6}, "c": {"300 K": 2, "600 K": 2, "900 K": 2}}, "undoped_conductivity_over_relaxation_time_1e18_per_ohm_m_s": {"300 K": 830, "600 K": 830, "900 K": 820}, "undoped_conductivity_over_relaxation_time_by_axis_1e18_per_ohm_m_s": {"a": {"300 K": 1100, "600 K": 1100, "900 K": 1100}, "c": {"300 K": 250, "600 K": 250, "900 K": 250}}, "undoped_carriers_of_each_sign_per_cm3": {"300 K": 8.1e+21, "600 K": 8.1e+21, "900 K": 8.2e+21}, "fermi_level_above_the_conduction_band_bottom_eV": {"300 K": [2.52, 2.52, 2.53, 2.58], "600 K": [2.52, 2.53, 2.53, 2.58], "900 K": [2.53, 2.53, 2.53, 2.58]}, "conductivity_mass_in_electron_masses": {"300 K": [0.63, 0.63, 0.63, 0.64], "600 K": [0.63, 0.63, 0.63, 0.64], "900 K": [0.63, 0.63, 0.63, 0.64]}, "seebeck_mass_in_electron_masses": {"300 K": [0.68, 0.68, 0.68, 0.7], "600 K": [0.68, 0.68, 0.68, 0.69], "900 K": [0.68, 0.68, 0.68, 0.69]}, "highest_power_factor_over_relaxation_time_1e10_W_per_m_K2_s": {"300 K": 0.2, "600 K": 0.83, "900 K": 1.9}, "doping_at_that_power_factor_per_cm3": {"300 K": 1e+17, "600 K": 1e+17, "900 K": 1e+17}, "seebeck_coefficient_at_that_power_factor_microvolt_per_K": {"300 K": -2, "600 K": -3, "900 K": -5}, "overlap_of_these_bands_eV": 4.41}, "structure": {"cell": {"a": 4.329, "c": 13.371}, "sites": [["Ca", "3a", 0, 0, 0], ["C", "18g", 0.3332, 0, 0.5]], "relaxed_in": "r²SCAN", "starting_structure": "a calculated one from the Materials Cloud three-dimensional crystals database, as copied in the data set Massive Atomic Diversity"}, "ground_state": {"method": "r²SCAN", "program": "dft", "energy_above_hull_meV_per_atom": 37, "magnetic_order": "none"}, "notes_on_the_results": {"notes": ["The bands are r²SCAN's, corrected by a fit to HSE06's own levels at 64 k-points. Near the edges the fit misses a point that is left out of it by about 6 meV, on average.", "The bands have an overlap of 4.41 eV, against an overlap of 3.86 eV in r²SCAN with spin–orbit coupling. A narrow gap or an overlap can change much with the method, and these results with it.", "Within 0.3 eV of their bottom, the conduction bands have minima at a point near k = (0, 0, 0.53) (2 valleys). Here k is in the reciprocal axes of the conventional cell. Valleys with a barrier of under 15 meV between them count as one.", "BoltzTraP2 interpolated the bands from 719 k-points that symmetry leaves distinct, and misses further points in and around the overlap by about 8 meV.", "If the real crystal has a gap, even HSE06 may leave it too narrow or closed, since the structure was relaxed without one, which can move the bonds that set it.", "The undoped crystal's own electrons and holes change the coefficient by 10 μV/K or more up to 10²⁰ per cm³ at 300 K, up to 10²¹ at 600 K and up to 10²¹ at 900 K, and the second set's often at heavier doping and lower temperature too. Those values hang on the overlap, and on giving electrons and holes the same relaxation time.", "The undoped values hang on the overlap, and the coefficient above all on the assumption that electrons and holes have the same relaxation time.", "The highest power factor is sought among the dopings of 10¹⁷ to 10²¹ per cm³ that give the coefficient the carriers' own sign, and leave the Fermi level within 0.5 eV of the overlap. At 300, 600 and 900 K it is still rising at one of those limits. At 300, 600 and 900 K its coefficient is under 100 μV/K in size, so the carriers' own conduction of heat would leave a poor thermoelectric."]}, "run_times": {"this_property": ["r²SCAN+SOC single point with band energies, 8 runs (7 atoms, 800 k-points): from 7 s (bands at 16 k-points) to 14 s (bands at 284 k-points) on 16 vCPUs (AMD EPYC), summing to 75 s.", "Gaussian-process model of a hybrid's correction to the bands, 3 runs: 1 s each on 4 vCPUs (Intel Xeon), summing to 3 s.", "HSE06+SOC single point with band energies, 2 runs (7 atoms, 108 k-points, light settings): 3.0 min (bands at 20 k-points) and 5.2 min (bands at 28 k-points) on 16 vCPUs (AMD EPYC).", "BoltzTraP2, band interpolation and Boltzmann transport (7 atoms, 7 bands, 719 irreducible k-points): 47 s on 4 vCPUs (Intel Xeon).", "BoltzTraP2, band interpolation and search for valleys (7 atoms, 7 bands, 719 irreducible k-points): 39 s on 4 vCPUs (Intel Xeon).", "Together these used 2.6 vCPU-hours."]}}